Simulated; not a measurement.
{"formula": "CrAs3", "space_group": "Im-3", "property": "electric field gradients and quadrupole couplings", "method": {"name": "r²SCAN", "program": "dft", "known_error": "In our tests on 74 crystals, none a known magnet or with a U, 83 quadrupole couplings lay typically 10% from the measured ones, but small ones can be far off, and in four salts with nearly degenerate d orbitals Fe's Mössbauer splittings were mostly 1.6 to 3 times too large."}, "notes": ["The gradients are for atoms at rest. Vzz is the tensor's principal value of largest size. A coupling is the size of eQVzz/h, for the isotope's tabulated quadrupole moment Q (Stone, IAEA, INDC(NDS)-0833, 2021).", "The gradients are those of the magnetic state, whose order, uneven filling of the orbitals or slight distortion can give a site a gradient or an asymmetry that the structure's symmetry forbids. Where it makes a site's atoms differ, the largest is given. An NQR line leaves out the hyperfine field of that order, which would split it.", "The remaining notes are on the crystal's structure and ground state.", "r²SCAN puts the magnetic metals Cr, Fe and Co too low in energy beside many of their compounds, so one that has been made can seem unstable, most of all where that element is among its competing phases.", "r²SCAN can give a metal moments that are too large, or that the real one lacks, and can choose the wrong order."], "caution": "Some of these results are doubtful; see the notes after them.", "values": {"sites": {"Cr": {"Vzz_1e21_V_per_m2": 0.99, "asymmetry": 0.0, "isotope": "53Cr", "quadrupole_coupling_size_MHz": 3.61, "highest_NQR_line_MHz": 1.8}, "As": {"Vzz_1e21_V_per_m2": -21.8, "asymmetry": 0.67, "Vzz_axis": "along ⟨100⟩", "isotope": "75As", "quadrupole_coupling_size_MHz": 164, "highest_NQR_line_MHz": 87.8}}}, "structure": {"cell": {"a": 8.664}, "sites": [["Cr", "8c", 0.25, 0.25, 0.25], ["As", "24g", 0, 0.1416, 0.3537]], "relaxed_in": "r²SCAN", "starting_structure": "a calculated one, made by putting other elements into a structure from the Materials Project or the Crystallography Open Database and relaxing it with the learned potential PET-OMat"}, "ground_state": {"method": "r²SCAN", "program": "dft", "energy_above_hull_meV_per_atom": 1, "magnetic_order": "ferromagnetic"}, "notes_on_the_results": {"notes": ["By Löwdin's projections, As's p orbital along the axis of Vzz holds 1.39 electrons, and the two across it 1.04 each on average. These counts move charge from anions to cations, so they compare only between sites with like neighbours, and to about 0.03 electron. In our tests such counts followed large changes of a gradient, but not always those of about 10%.", "At Cr, a coarser mesh of k-points may change the gradient by up to a quarter, or by 0.04 × 10²¹ V/m² where it is small."]}, "run_times": {"this_property": ["r²SCAN single point with electric field gradients, 2 runs (16 atoms, spin-polarised): 20 s (256 k-points) and 31 s (9×9×9 k-mesh) on 16 vCPUs (AMD EPYC).", "r²SCAN single point (16 atoms, 256 k-points, spin-polarised): 28 s on 16 vCPUs (AMD EPYC).", "Together these used 21 vCPU-minutes."]}}